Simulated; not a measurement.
{"material": "Hf0.5Zr0.5O2 with Ge on 6.25% of the cation sites and Ce on 6.25% of the cation sites, stress-free", "series": ["Hf0.5Zr0.5O2 with n Ge on cation sites and n Ce on cation sites, in a cell of 32 formula units, stress-free: the number n changes", "Fluorite oxides with 2 Ge on cation sites and 2 Ce on cation sites, in a cell of 32 formula units, stress-free: the host changes", "Hf0.5Zr0.5O2 with 2 Ge on cation sites and 2 X on cation sites, in a cell of 32 formula units, stress-free: the element X changes"], "method": "Plane-wave PAW DFT in our DFT code, with static nuclei, in a neutral periodic cell of 32 formula units, Hf14Zr14Ge2Ce2O64. Structures were searched with the learned potential PET-MAD, which also proposed the steps, and relaxed on r²SCAN+rVV10's forces at the k-point (¼, ¼, ¼). Values in r²SCAN, PBEsol and LDA are each relaxed again in that functional, on its own lattice, and HSE06's are single points on the r²SCAN+rVV10 structures. Energies, gaps and charges are taken on four k-points that include Γ, after a search for lower electronic states, which also tries spin in the main method, and in the others if the gap is narrow. A gap is between the last filled and the first empty level there, a defect's included. The smooth cutoff is centred at 570 eV, or 510 eV in HSE06. The cell's edges are free and its angles held. The polar phase's long axis is a, its polar and spacer layers alternate along b, and its polar axis is c. Space groups are those of the pure oxides. The starting state was tested for a plateau by relaxing its atoms further, towards 0.001 eV/Å, and then its cell if they moved, and any fall of over 0.5 meV per formula unit was kept. The reversed states and any minimum on a route weren't tested so. The cations are in one fixed quasi-random arrangement. Coordinations are Hoppe's effective ones, with their weighted bond lengths. The dopants' and vacancies' sites aren't searched again in the reversed state, so it can differ in energy. Uniform reversal is a climbing elastic band on which the rows of anions along c are held in step, as is the ions' net shift along a and b. The atoms are otherwise free. A barrier is its top over the starting state. That top wasn't tested for a second unstable direction, so a lower way may lie beside it. The polarisation is half the charge that a reversal moves along c, by Berry phases. Those phases, and the images' and the reversed state's energies, are at (¼, ¼, ¼). The steepest slope is the field along c at which the band's own path would run downhill throughout. Nothing is relaxed in a field, so it only estimates the intrinsic coercive field. Real films switch by nuclei and moving walls, at lower fields. The free path holds no atoms, and its barrier depends on the cell's size. It was searched with PET-MAD, on which its way between the saddles rests. The other methods have only the saddle that is highest in the main one.", "known_errors": ["The checks against measurements give mean differences, for r²SCAN+rVV10 unless another method is named. Our marks were set beforehand. A value's is in brackets, and changes between compositions or stresses have to be within 50% of their size, with 80% going the right way.", "The polarisation by the tetragonal route, against spontaneous ones inferred from Y-doped HfO2 films: 12% off on 3 values (mark 20%). This met our marks.", "That polarisation, against √3 times the remanent one of (111) HfO2 films with Ce, Y or Zr: 2.1 times as large on 5 values (mark 20%); the changes are 46% off; 2 of 2 go the right way. This missed our marks. A remanent value counts only the part of a film that is polar and switches.", "The steepest slope of a uniform reversal's energy against its polarisation, on the route where it's least, against the coercive fields along c of (111) HfO2 films with Ce, Y or Zr: 7.7 times as large on 5 values (mark 50%). This missed our marks. Films switch by nuclei and moving walls.", "Barriers have no measured values. Other dopants weren't checked, nor the effects of vacancies or strain.", "VASP's r²SCAN+rVV10 differs by 4% on 22 barriers (of 74 meV per formula unit on average).", "In undoped crystals, on 24 barriers (of 106 meV per formula unit on average), the differences from the RPA are 5% for r²SCAN+rVV10, 7% for r²SCAN, 5% for PBEsol, 9% for LDA and 12% for HSE06.", "The free path is searched twice, the second time harder, and the lower sound one is kept. ", "Our DFT code warns that the Berry phases' mesh is coarse, but 2×2×4 k-points changed 15 polarisations by 0.3% at most.", "Another quasi-random arrangement of the dopants changed 48 uniform barriers by 11% on average, and 37 meV per formula unit at most."], "doubts": ["Some of these results are doubtful; see the notes after them."], "starting_state": {"r²SCAN+rVV10": {"a_b_c_A": [5.289, 5.054, 5.074], "volume_per_cation_site_A3": 33.91, "by_element": {"Ge": {"coordination": 5.6, "bond_A": 1.93, "bader_charge_e": 2.5}, "Hf": {"coordination": 6.6, "bond_A": 2.124, "bader_charge_e": 2.73}, "Zr": {"coordination": 6.5, "bond_A": 2.137, "bader_charge_e": 2.69}, "Ce": {"coordination": 6.5, "bond_A": 2.251, "bader_charge_e": 2.42}, "O": {"coordination": 3.2, "bond_A": 2.117, "bader_charge_e": -1.34}}, "mean_anion_shifts_from_fluorite_A": {"tetragonal_along_a": 0.377, "polar_along_c": 0.234, "antipolar_along_c": 0.261}}, "gap_eV": {"r²SCAN+rVV10": 2.37, "HSE06": 4.0}}, "uniform_reversal": {"by the tetragonal structure": {"motion": "The threefold oxygens go back through their fluorite sites, and the same layers end polar.", "barrier_meV_per_formula_unit": {"r²SCAN+rVV10": 12.9, "PBEsol": 13.7, "LDA": 13.5, "HSE06": 7.5}, "HSE06_along_the_band": {"about": "The r²SCAN+rVV10 top is image 2, where the start is 0. HSE06 was run on each inner image whose r²SCAN+rVV10 energy over the start is positive and exceeds 80% of HSE06's at that top, and its highest counts as its top. Its own path wasn't relaxed.", "energy_by_image_meV_per_formula_unit": {"2": 7.5, "3": 2.3}}, "polarisation_uC_per_cm2": {"r²SCAN+rVV10": 41.3, "PBEsol": 42.5, "LDA": 45.1}, "steepest_slope_as_a_field_there_and_back_MV_per_cm": {"r²SCAN+rVV10": [7.1, 10.8], "PBEsol": [7.2, 10.4], "LDA": [10.9, 13.6]}, "reversed_state's_energy_meV_per_formula_unit": {"r²SCAN+rVV10": -8.1, "PBEsol": -7.5, "LDA": -7.3}, "r²SCAN+rVV10": {"tetragonal_minimum": "yes", "note": "A structure on the way lies below both polar states, so they're only metastable against it.", "anions'_mean_travel_against_the_cations_A": 0.452, "effective_charge_of_an_anion_over_that_travel_e": -1.93, "images": {"charge_switched_uC_per_cm2": [0.0, 5.8, 13.3, 20.2, 28.4, 37.7, 42.4, 46.9, 54.8, 63.1, 72.0, 76.9, 82.6], "energy_meV_per_formula_unit": [0.0, 6.0, 12.9, 6.2, -10.9, -30.1, -36.2, -32.4, -21.4, -10.1, -4.7, -5.6, -8.1], "largest_force_left_eV_per_A": 0.04}}, "top": {"r²SCAN+rVV10": {"a_b_c_A": [5.278, 5.08, 5.078], "volume_per_cation_site_A3": 34.04, "by_element": {"Ge": {"coordination": 4.1, "bond_A": 1.833, "bader_charge_e": 2.48}, "Hf": {"coordination": 6.4, "bond_A": 2.123, "bader_charge_e": 2.73}, "Zr": {"coordination": 6.2, "bond_A": 2.125, "bader_charge_e": 2.69}, "Ce": {"coordination": 6.7, "bond_A": 2.26, "bader_charge_e": 2.42}, "O": {"coordination": 3.0, "bond_A": 2.1, "bader_charge_e": -1.34}}, "mean_anion_shifts_from_fluorite_A": {"tetragonal_along_a": 0.347, "polar_along_c": 0.156, "antipolar_along_c": 0.151}}, "gap_eV": {"r²SCAN+rVV10": 2.32, "HSE06": 3.91}}}, "with the layers changing roles": {"motion": "The spacer layers turn polar as the polar ones turn into spacers. Halfway is the Pbcn structure, or the tetragonal one where the antipolar shift vanishes.", "barrier_meV_per_formula_unit": {"r²SCAN+rVV10": 53.0, "r²SCAN": 31.2, "HSE06": 19.5}, "HSE06_along_the_band": {"about": "The r²SCAN+rVV10 top is image 6, where the start is 0. HSE06 was run on each inner image whose r²SCAN+rVV10 energy over the start is positive and exceeds 80% of HSE06's at that top, and its highest counts as its top. Its own path wasn't relaxed.", "energy_by_image_meV_per_formula_unit": {"2": 12.4, "3": 19.5, "4": 18.9, "5": 12.5, "6": 12.5, "7": 13.8, "8": 15.3, "9": 13.7, "10": 5.4}}, "another_way": "In r²SCAN+rVV10 this band keeps an antipolar shift halfway, as the Pbcn structure does. A second band to the same state, begun by the tetragonal structure, has a barrier of 15.5 meV per formula unit. So this route's other values aren't for the lowest way to that state.", "polarisation_uC_per_cm2": {"r²SCAN+rVV10": 42.3, "r²SCAN": 39.5, "PBEsol": 43.2, "LDA": 45.9}, "steepest_slope_as_a_field_there_and_back_MV_per_cm": {"r²SCAN+rVV10": [9.5, 11.7], "r²SCAN": [6.9, 9.2]}, "reversed_state's_energy_meV_per_formula_unit": {"r²SCAN+rVV10": -8.3, "r²SCAN": -8.9, "PBEsol": -7.7, "LDA": -7.5}, "no_field": "In PBEsol and LDA the band takes another way, or is too irregular for one.", "antipolar_shift_near_halfway_A": {"r²SCAN+rVV10": 0.31, "r²SCAN": 0.36, "PBEsol": 0.03, "LDA": 0.03}, "r²SCAN+rVV10": {"anions'_mean_travel_against_the_cations_A": 0.463, "effective_charge_of_an_anion_over_that_travel_e": -1.93, "images": {"charge_switched_uC_per_cm2": [0.0, 9.5, 19.9, 29.0, 35.8, 44.7, 44.6, 48.5, 52.8, 58.6, 66.0, 75.2, 84.5], "energy_meV_per_formula_unit": [0.0, 8.3, 28.3, 44.1, 51.6, 53.1, 53.1, 51.7, 48.1, 38.9, 21.7, 0.6, -8.3], "largest_force_left_eV_per_A": 0.05}}, "top": {"r²SCAN+rVV10": {"a_b_c_A": [5.545, 5.01, 5.144], "volume_per_cation_site_A3": 35.73, "by_element": {"Ge": {"coordination": 5.6, "bond_A": 1.92, "bader_charge_e": 2.54}, "Hf": {"coordination": 5.7, "bond_A": 2.081, "bader_charge_e": 2.73}, "Zr": {"coordination": 5.7, "bond_A": 2.096, "bader_charge_e": 2.7}, "Ce": {"coordination": 5.9, "bond_A": 2.23, "bader_charge_e": 2.43}, "O": {"coordination": 2.8, "bond_A": 2.078, "bader_charge_e": -1.34}}, "mean_anion_shifts_from_fluorite_A": {"tetragonal_along_a": 0.492, "polar_along_c": -0.011, "antipolar_along_c": 0.309}}, "gap_eV": {"r²SCAN+rVV10": 2.37, "HSE06": 4.03}}}, "across the cation planes": {"motion": "The threefold oxygens go on through a plane of cations, by the Pbcm structure. That moves charge the opposite way to the other two routes.", "barrier_meV_per_formula_unit": {"r²SCAN+rVV10": 145.7, "r²SCAN": 162.1, "PBEsol": 145.8, "LDA": 139.0, "HSE06": 181.5}, "polarisation_uC_per_cm2": {"r²SCAN+rVV10": 77.2, "r²SCAN": 79.1, "PBEsol": 76.6, "LDA": 76.2}, "steepest_slope_as_a_field_there_and_back_MV_per_cm": {"r²SCAN+rVV10": [18.0, 17.0], "r²SCAN": [19.3, 17.9], "PBEsol": [17.2, 16.8], "LDA": [17.0, 16.8]}, "reversed_state's_energy_meV_per_formula_unit": {"r²SCAN+rVV10": -5.8, "r²SCAN": -5.9, "PBEsol": -5.4, "LDA": -5.6}, "r²SCAN+rVV10": {"anions'_mean_travel_against_the_cations_A": 0.801, "effective_charge_of_an_anion_over_that_travel_e": -2.04, "images": {"charge_switched_uC_per_cm2": [0.0, 7.8, 19.6, 35.5, 56.0, 80.3, 101.2, 120.5, 135.9, 146.5, 154.4], "energy_meV_per_formula_unit": [0.0, 8.1, 43.7, 86.6, 123.5, 145.8, 125.4, 79.4, 33.6, 2.2, -5.8], "largest_force_left_eV_per_A": 0.04}}, "top": {"r²SCAN+rVV10": {"a_b_c_A": [5.268, 4.985, 5.011], "volume_per_cation_site_A3": 32.9, "by_element": {"Ge": {"coordination": 5.2, "bond_A": 1.917, "bader_charge_e": 2.48}, "Hf": {"coordination": 6.3, "bond_A": 2.117, "bader_charge_e": 2.72}, "Zr": {"coordination": 6.2, "bond_A": 2.129, "bader_charge_e": 2.67}, "Ce": {"coordination": 6.8, "bond_A": 2.28, "bader_charge_e": 2.4}, "O": {"coordination": 3.0, "bond_A": 2.101, "bader_charge_e": -1.33}}, "mean_anion_shifts_from_fluorite_A": {"tetragonal_along_a": 0.359, "polar_along_c": 0.642, "antipolar_along_c": 0.637}}, "gap_eV": {"r²SCAN+rVV10": 2.31, "HSE06": 3.89}}}}, "easiest_uniform_route": {"r²SCAN+rVV10": "by the tetragonal structure", "note": "r²SCAN+rVV10 counts the second band with the layers changing roles. The other methods have only the first bands."}, "lowest_free_path_found": {"search": "PET-MAD relaxed 14 paths, towards 3 reversed states. The one that was kept, by its r²SCAN+rVV10 top, began as the route by the tetragonal structure, taken as a moving front. It has 1 high summit in PET-MAD, of which r²SCAN+rVV10 refined 1. No path began from the second, lower band with the layers changing roles, which might have led to a lower one.", "barrier_meV_per_formula_unit": {"r²SCAN+rVV10": 6.5, "r²SCAN": 5.7, "PBEsol": 7.4, "LDA": 5.9, "HSE06": 4.8}, "note": "Its rows of oxygen are in step at its top, as at a saddle of uniform reversal, though a single atom can lead the motion there. That top is lower than the bands above found.", "PET-MAD": {"deepest_well_on_the_way_under_both_polar_states_meV_per_formula_unit": 24}, "r²SCAN+rVV10": {"barrier_eV_per_cell": 0.21, "rows_of_oxygen_at_the_top": {"under a fifth of the way": 6, "on their way": 2, "over four fifths of the way": 0}}, "top": {"r²SCAN+rVV10": {"a_b_c_A": [5.273, 5.069, 5.083], "volume_per_cation_site_A3": 33.97, "by_element": {"Ge": {"coordination": 4.8, "bond_A": 1.88, "bader_charge_e": 2.5}, "Hf": {"coordination": 6.3, "bond_A": 2.116, "bader_charge_e": 2.73}, "Zr": {"coordination": 6.2, "bond_A": 2.131, "bader_charge_e": 2.69}, "Ce": {"coordination": 6.8, "bond_A": 2.27, "bader_charge_e": 2.42}, "O": {"coordination": 3.0, "bond_A": 2.106, "bader_charge_e": -1.34}}, "mean_anion_shifts_from_fluorite_A": {"tetragonal_along_a": 0.349, "polar_along_c": 0.163, "antipolar_along_c": 0.161}}, "gap_eV": {"r²SCAN+rVV10": 2.38, "HSE06": 3.95}}}, "changes": {"from": "Hf0.5Zr0.5O2, stress-free", "the barrier to uniform reversal by the tetragonal structure, in meV per formula unit": {"r²SCAN+rVV10": -49.3, "PBEsol": -45.5, "LDA": -43.4, "HSE06": -51.9, "methods_agree_on_the_sign": "yes among these, but there is no value in r²SCAN"}, "the barrier to uniform reversal with the layers changing roles, in meV per formula unit": {"r²SCAN+rVV10": -45.3, "r²SCAN": -38.9, "HSE06": -34.8, "methods_agree_on_the_sign": "yes among these, but there is no value in PBEsol and LDA"}, "the barrier to uniform reversal across the cation planes, in meV per formula unit": {"r²SCAN+rVV10": -2.5, "r²SCAN": 0.3, "PBEsol": -6.6, "LDA": -9.3, "HSE06": 0.0, "methods_agree_on_the_sign": "too close to tell"}, "the barrier on the lowest free path found, in meV per formula unit": {"r²SCAN+rVV10": -50.3, "r²SCAN": -55.7, "PBEsol": -48.9, "LDA": -50.0, "methods_agree_on_the_sign": "yes", "note": "The two paths lead to different reversed states, by different routes, which the methods can rank differently. The two paths differ in kind, as only one has its rows in step at its top."}, "the polarisation that reverses by the tetragonal structure, in μC/cm²": {"r²SCAN+rVV10": -12.5, "PBEsol": -12.0, "LDA": -11.6, "methods_agree_on_the_sign": "yes among these, but there is no value in r²SCAN"}, "the polarisation that reverses across the cation planes, in μC/cm²": {"r²SCAN+rVV10": 9.9, "r²SCAN": 10.6, "PBEsol": 9.6, "LDA": 9.5, "methods_agree_on_the_sign": "yes"}}, "r²SCAN+rVV10_structure_at_the_top_by_the_tetragonal_structure": {"cell_A": [[10.556, 0.0, 0.0], [0.0, 10.16, 0.0], [0.0, 0.0, 10.156]], "fractional_positions": {"Ge": "0.0094 0.9968 0.0133; 0.5091 0.4969 0.5088", "Hf": "0.0111 0.0101 0.4989; 0.9836 0.2434 0.7583; 0.0041 0.5052 0.5074; 0.9839 0.7447 0.2513; 0.2590 0.2455 0.5106; 0.2530 0.7524 0.5033; 0.4959 0.2490 0.2566; 0.4883 0.2507 0.7513; 0.5099 0.5020 0.0030; 0.4875 0.7444 0.2591; 0.7353 0.0127 0.7524; 0.7543 0.2477 0.9999; 0.7654 0.2433 0.4986; 0.7570 0.7463 0.0083", "Zr": "0.9884 0.2382 0.2453; 0.0071 0.5061 0.0033; 0.9981 0.7564 0.7637; 0.2455 0.0093 0.2548; 0.2326 0.0020 0.7567; 0.2602 0.2449 0.0065; 0.2334 0.5016 0.7503; 0.2599 0.7412 0.0040; 0.5076 0.0056 0.0050; 0.5090 0.0110 0.5013; 0.7355 0.9995 0.2518; 0.7363 0.5002 0.2582; 0.7479 0.5082 0.7553; 0.7672 0.7523 0.5131", "Ce": "0.2408 0.5041 0.2613; 0.4957 0.7452 0.7526", "O": "0.1495 0.1431 0.1400; 0.1084 0.1455 0.3867; 0.1400 0.1455 0.6419; 0.0836 0.1104 0.8944; 0.0793 0.3903 0.1524; 0.1655 0.4000 0.4311; 0.0699 0.4024 0.6670; 0.1625 0.3799 0.9020; 0.1308 0.6494 0.1328; 0.0944 0.6447 0.3908; 0.1475 0.6456 0.6381; 0.1085 0.6264 0.8832; 0.0736 0.9073 0.1535; 0.1684 0.9045 0.4097; 0.0795 0.9010 0.6538; 0.1616 0.8737 0.8951; 0.3987 0.1129 0.1325; 0.3591 0.1330 0.3764; 0.3929 0.1167 0.6269; 0.3468 0.1158 0.8775; 0.3407 0.3468 0.1629; 0.4182 0.3764 0.4176; 0.3245 0.3454 0.6731; 0.4205 0.3513 0.9164; 0.3981 0.6170 0.1242; 0.3421 0.6488 0.3655; 0.3957 0.5991 0.6044; 0.3571 0.6069 0.8775; 0.3255 0.8522 0.1650; 0.4157 0.8701 0.4084; 0.3294 0.8576 0.6587; 0.4103 0.8578 0.9186; 0.6450 0.1394 0.1328; 0.6107 0.1319 0.3806; 0.6426 0.1522 0.6338; 0.5972 0.1346 0.8809; 0.5839 0.3954 0.1540; 0.6647 0.3806 0.4032; 0.5714 0.4097 0.6507; 0.6624 0.3893 0.8980; 0.6431 0.6433 0.1445; 0.5829 0.6118 0.3926; 0.6573 0.6421 0.6378; 0.6158 0.6308 0.8936; 0.5774 0.8968 0.1598; 0.6658 0.8836 0.4035; 0.5893 0.9071 0.6516; 0.6665 0.8923 0.9058; 0.9002 0.1028 0.1076; 0.8595 0.1129 0.3695; 0.8926 0.1155 0.6229; 0.8389 0.1372 0.8620; 0.8283 0.3442 0.1642; 0.9191 0.3555 0.4089; 0.8287 0.3562 0.6573; 0.9099 0.3646 0.9092; 0.8883 0.6078 0.1316; 0.8482 0.6176 0.3820; 0.9016 0.6212 0.6344; 0.8597 0.6293 0.8808; 0.8256 0.8453 0.1702; 0.9215 0.8582 0.4133; 0.8346 0.8593 0.6723; 0.9199 0.8734 0.9271"}}, "notes_on_the_results": {"doubts": ["In r²SCAN, the reversed state of the route by the tetragonal structure relaxed to a structure nearer to the tetragonal phase. It ended 0.23 Å rms from the pure tetragonal phase, with 0 atoms over 0.7 Å from its sites, and 10% of the way to the polar phase.", "In r²SCAN+rVV10 the band by the tetragonal structure passes through a structure 28 meV per formula unit below both polar states. The barrier that is given counts from the start, and the climb out of that structure is larger.", "The free path reaches the same state as the route by the tetragonal structure over a lower top whose rows are also in step, so that band's barrier may be only an upper bound. The rest of the free path needn't be uniform, though.", "In PBEsol the band with the layers changing roles settled on another way than in r²SCAN+rVV10, so its top (15.9 meV per formula unit) isn't counted as this route's barrier.", "In LDA the band with the layers changing roles settled on another way than in r²SCAN+rVV10, so its top (13.9 meV per formula unit) isn't counted as this route's barrier.", "In r²SCAN+rVV10 the band with the layers changing roles turns sharply at its highest image, which thus wasn't climbing when the band ended. So that barrier is only that image's height, and may be no saddle's.", "In PET-MAD the free path passes through a structure 24 meV per formula unit below both polar states. The barrier that is given counts from the start, and the climb out of that structure is larger."]}, "run_times": ["tighter r²SCAN+rVV10 relaxations of the phases in our DFT code, 12 runs (96 atoms): 62 to 96 s each on 8 vCPUs (AMD EPYC 9755).", "one route's r²SCAN+rVV10 relaxations and elastic bands in our DFT code, with starts and steps from PET-MAD, 4 runs (96 atoms): 682 to 1,928 s each on 8 vCPUs (AMD EPYC 9755).", "a search for paths with PET-MAD, and its r²SCAN+rVV10 saddles in our DFT code, 2 runs (96 atoms): 723 to 1,226 s each on 16 vCPUs (Intel Xeon 6975P-C).", "r²SCAN+rVV10 single points in our DFT code, with a search for lower electronic states and Bader charges (96 atoms): 2,132 s on 8 vCPUs (AMD EPYC 9755).", "the phases, bands and saddle relaxed again in r²SCAN, in our DFT code, with steps from PET-MAD (96 atoms): 2,238 s on 8 vCPUs (AMD EPYC 9755).", "tighter r²SCAN relaxations of the phases in our DFT code (96 atoms): 343 s on 8 vCPUs (AMD EPYC 9755).", "r²SCAN single points in our DFT code, with a search for lower electronic states (96 atoms): 855 s on 8 vCPUs (AMD EPYC 9755).", "the phases, bands and saddle relaxed again in PBEsol, in our DFT code, with steps from PET-MAD (96 atoms): 2,923 s on 8 vCPUs (AMD EPYC 9755).", "tighter PBEsol relaxations of the phases in our DFT code (96 atoms): 180 s on 8 vCPUs (AMD EPYC 9755).", "PBEsol single points in our DFT code, with a search for lower electronic states (96 atoms): 654 s on 8 vCPUs (AMD EPYC 9755).", "the phases, bands and saddle relaxed again in LDA, in our DFT code, with steps from PET-MAD (96 atoms): 2,745 s on 8 vCPUs (AMD EPYC 9755).", "tighter LDA relaxations of the phases in our DFT code (96 atoms): 204 s on 8 vCPUs (AMD EPYC 9755).", "LDA single points in our DFT code, with a search for lower electronic states (96 atoms): 583 s on 8 vCPUs (AMD EPYC 9755).", "HSE06 single points in our DFT code, with a search for lower electronic states, 3 runs (96 atoms): 31 to 143 s each on one H100.", "r²SCAN+rVV10 single points in our DFT code, with a search for lower electronic states and Berry phases (96 atoms): 2,864 s on 8 vCPUs (AMD EPYC 9755).", "r²SCAN single points in our DFT code, with a search for lower electronic states and Berry phases (96 atoms): 1,934 s on 8 vCPUs (AMD EPYC 9755).", "PBEsol single points in our DFT code, with a search for lower electronic states and Berry phases (96 atoms): 1,728 s on 8 vCPUs (AMD EPYC 9755).", "LDA single points in our DFT code, with a search for lower electronic states and Berry phases (96 atoms): 1,277 s on 8 vCPUs (AMD EPYC 9755).", "r²SCAN+rVV10 single points in our DFT code, with a search for lower electronic states, 3 runs (96 atoms): 265 to 297 s each on 8 vCPUs (AMD EPYC 9755)."]}